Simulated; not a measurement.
{"formula": "CaRhF6", "space_group": "C2/m", "property": "Bader charges", "method": {"name": "r²SCAN, with Bader's analysis of the density", "program": "our DFT code", "known_error": "In our tests on over 100 crystals, our DFT code's and VASP's mean charges of an element differed by 0.01 e in the median, and by about 0.3 e at most, in perchlorates, where our DFT code's match a calculation with all the electrons."}, "notes": ["A Bader charge is not an oxidation state: in a salt it's usually smaller, and in an alloy it also counts how the atoms share the space.", "Our own script averages the atoms' charges, and gives any maximum of the density on a bond between two like atoms of a non-metal or metalloid to those atoms.", "The remaining notes are on the crystal's structure and ground state.", "r²SCAN can choose the wrong magnetic order, or give one to a crystal that really has none."], "caution": "The crystal's structure or ground state is in some doubt; see the notes after the results.", "values": {"mean_charges_e": {"Ca": 1.73, "Rh": 2.08, "F": -0.63}, "mean_basin_volumes_Å3": {"Ca": 12.1, "Rh": 10.5, "F": 16.2}}, "structure": {"cell": {"a": 9.733, "b": 5.849, "c": 5.594, "beta": 125.82}, "sites": [["Ca", "2a", 0, 0, 0], ["Rh", "2d", 0, 0.5, 0.5], ["F", "4i", 0.27, 0, 0.3917], ["F", "8j", 0.0613, 0.2708, 0.7856]], "relaxed_in": "r²SCAN", "starting_structure": "a calculated one from the Alexandria database"}, "ground_state": {"method": "r²SCAN", "program": "our DFT code", "energy_above_hull_meV_per_atom": 7, "magnetic_order": "antiferromagnetic"}, "notes_on_the_results": {"notes": ["The basins leave out 7% of the cell, where the density is under 0.001 electrons per bohr³.", "The remaining notes are on the crystal's structure and ground state.", "The crystal's relaxation moved far from the starting structure.", "The crystal lies 7 meV per atom above another structure of this formula, one from the Materials Project in space group R-3.", "Without a U, the gap in r²SCAN of a compound with moments on an open d shell can be several times too narrow.", "The ground state leaves out spin–orbit coupling, which is strong on Rh, and can change or remove the moments, and with them the order and any gap."]}, "run_times": {"this_property": ["Our DFT code, r²SCAN single point with Bader charges (16 atoms, 192 k-points, spin-polarised): 85 s on 16 vCPUs (AMD EPYC)."]}}